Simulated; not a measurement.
{"title": "Cu dissolved in IrSi", "series": ["Cu in silicides, between the sites", "Cu in silicides, on a metal's site", "Cu in silicides, on a non-metal's site", "Guests in IrSi, between the sites", "Guests in IrSi, on the Ir site", "Guests in IrSi, on the Si site"], "method": "Plane-wave PAW DFT in our DFT code, in a neutral periodic cell of the ideal crystal, of fixed size, at 0 K, with no zero-point energy or spin–orbit coupling. The learned potential PET-OMat-S 1.0 proposed starting structures, and gives none of the values. r²SCAN relaxed them with quicker settings: a 2×2×2 k-mesh, a smearing of 0.2 eV, coarser grids, larger cores for a host's late metals, and plane waves that fade out around 390 eV. r²SCAN's energies are single points at those structures, on a 6×6×5 mesh (interpolated from a coarser one) with that cutoff at 570 eV and a search for lower electronic and magnetic states, and are extrapolated from a smearing of 0.1 eV to none. PBEsol, RPBE and optB86b-vdW gave single points on the coarse mesh, with spin only where r²SCAN has moments and with those structures stretched to each one's own lattice, and take r²SCAN's correction for the mesh.", "definitions": "A solution energy is that of putting one guest atom in the crystal, and is positive where that costs energy. The guest comes from face-centred cubic Cu. A removed host atom goes to a reservoir at either of two limits. Each is where the host meets that pure element (face-centred cubic Ir; diamond-cubic Si) or, if that comes first, where the other element's vacancies cost nothing. Each method has its own limits, which are named as in r²SCAN. These are outer bounds, which ignore antisites, the host's other compounds and any that the guest would form. A relaxation volume is by how much the defect would swell the crystal at a fixed shape (which the bulk modulus also assumes), from the cell's pressure. The strain energy is roughly what that swelling would take off the solution energy, and hasn't been taken off. A route's highest saddle includes the making of any vacancy, and so is its activation energy in equilibrium, along its easiest direction. Routes and sites that aren't listed aren't compared, and may be lower.", "known_errors": "These solution energies haven't been checked against measurements. Interstitials' barriers in compounds haven't been checked against measurements. In compounds, activation energies were on average 51% off the measured ones, and 9 of 10 were too high. That misses our mark for the values. In tests, a final mesh 1.6 times as dense moved 9 solution energies by 0.03 eV on average (0.9% of their size, and 0.06 eV at most). Cells of twice the size moved 15 solution energies by 0.05 eV on average (1.4% of their size, and 0.19 eV at most). VASP in our DFT code's place moved 9 solution energies by 0.01 eV on average (0.3% of their size, and 0.03 eV at most).", "doubts": ["Some of these results are doubtful; see the notes after them."], "host": {"name": "IrSi", "structure": "MnP type", "space_group": "Pnma (62)", "r²SCAN lattice constants, Å": [5.54, 3.259, 6.265], "r²SCAN bulk modulus, GPa": 242, "supercell": "96 sites, at least 11.61 Å from their images", "formation energy, eV per atom": {"r²SCAN": -0.73, "PBEsol": -0.73, "RPBE": -0.66, "optB86b-vdW": -0.65}, "r²SCAN mean Bader charges, e": {"Ir": -1.32, "Si": 1.32}, "r²SCAN chemical potentials, in eV from the pure elements'": {"Ir-rich": {"Ir": 0.0, "Si": -1.46}, "Si-rich": {"Ir": -1.46, "Si": 0.0}}}, "sites": {"on the Ir site": {"solution energy, eV": {"against pure Ir": {"r²SCAN": 0.81, "PBEsol": 0.76, "RPBE": 0.7, "optB86b-vdW": 0.66}, "Ir-rich": {"r²SCAN": 0.81, "PBEsol": 0.76, "RPBE": 0.7, "optB86b-vdW": 0.66}, "Si-rich": {"r²SCAN": -0.66, "PBEsol": -0.7, "RPBE": -0.63, "optB86b-vdW": -0.63}}, "agreement": "r²SCAN, PBEsol, RPBE and optB86b-vdW put its value against pure Ir from 0.66 to 0.81 eV, a spread of 19% of r²SCAN's value.", "in r²SCAN": {"guest's nearest atoms' distances, Å": {"Si": [2.43, 2.48, 2.48, 2.56, 2.56, 2.59], "Ir": [2.7, 2.73, 2.92, 2.92]}, "guest's Bader charge, e": 0.1, "guest's Bader volume, Å³": 11.6, "guest's moment, μB": 0.0, "relaxation volume, Å³": -1.0, "those distances in the perfect crystal, Å": {"Si": [2.4, 2.4, 2.44, 2.46, 2.56, 2.56], "Ir": [2.83, 2.83, 3.04, 3.04]}, "guest's distance from the site, Å": 0.07, "largest move of a host atom, Å": 0.13, "strain energy of the fixed cell, eV": 0.0, "atoms around the guest (x y z from it, Å)": "Si -1.79 0.00 -1.64; Si -1.05 1.67 1.50; Si -1.05 -1.68 1.50; Si 1.75 -1.68 -0.81; Si 1.75 1.68 -0.82; Si 1.03 0.00 2.38; Ir 2.63 0.00 0.61; Ir -2.66 0.00 0.65; Ir -0.03 -1.58 -2.46; Ir -0.03 1.58 -2.46; Ir -0.02 3.28 0.07; Ir -0.02 -3.28 0.07"}}, "on the Si site": {"solution energy, eV": {"against pure Si": {"r²SCAN": 2.65, "PBEsol": 2.63, "RPBE": 2.49, "optB86b-vdW": 2.52}, "Ir-rich": {"r²SCAN": 1.18, "PBEsol": 1.18, "RPBE": 1.16, "optB86b-vdW": 1.23}, "Si-rich": {"r²SCAN": 2.65, "PBEsol": 2.63, "RPBE": 2.49, "optB86b-vdW": 2.52}}, "agreement": "r²SCAN, PBEsol, RPBE and optB86b-vdW put its value against pure Si from 2.49 to 2.65 eV, a spread of 6% of r²SCAN's value.", "in r²SCAN": {"guest's nearest atoms' distances, Å": {"Ir": [2.53, 2.55, 2.55, 2.61, 2.64, 2.64], "Si": [2.61, 2.61, 3.21, 3.21]}, "guest's Bader charge, e": 0.2, "guest's Bader volume, Å³": 11.2, "guest's moment, μB": 0.0, "relaxation volume, Å³": 0.2, "those distances in the perfect crystal, Å": {"Ir": [2.4, 2.4, 2.44, 2.46, 2.56, 2.56], "Si": [2.71, 2.71]}, "guest's distance from the site, Å": 0.02, "largest move of a host atom, Å": 0.15, "strain energy of the fixed cell, eV": 0.0, "atoms around the guest (x y z from it, Å)": "Ir 1.80 0.00 -1.77; Ir -1.08 1.72 1.54; Ir -1.08 -1.72 1.54; Ir -1.01 0.00 -2.40; Si -1.98 1.53 -0.75; Si -1.98 -1.53 -0.75; Ir 1.73 1.77 0.92; Ir 1.73 -1.77 0.92; Si -0.02 3.21 -0.03; Si -0.02 -3.21 -0.03"}}, "added, as an interstitial": {"solution energy, eV": {"r²SCAN": 1.6, "PBEsol": 1.59, "RPBE": 1.61, "optB86b-vdW": 1.53}, "agreement": "r²SCAN, PBEsol, RPBE and optB86b-vdW put it from 1.53 to 1.61 eV, a spread of 5% of r²SCAN's value.", "in r²SCAN": {"form": "The guest lies off the sites, 1.92 Å from the nearest.", "guest's nearest atoms' distances, Å": {"Si": [2.2, 2.2, 2.28, 2.29], "Ir": [2.52, 2.52, 2.55, 2.55, 2.57, 2.67]}, "guest's Bader charge, e": -0.25, "guest's Bader volume, Å³": 9.6, "guest's moment, μB": 0.0, "relaxation volume, Å³": 11.5, "atoms around the guest (x y z from it, Å)": "Si 0.14 -1.87 -1.15; Si 0.14 1.87 -1.15; Si -0.71 0.00 2.17; Si 2.29 0.00 -0.07; Ir 1.15 1.86 1.26; Ir 1.15 -1.86 1.26; Ir -1.65 -1.81 0.70; Ir -1.65 1.81 0.70; Ir -1.67 0.00 -1.95; Ir 1.09 0.00 -2.43; Si -3.35 0.00 -0.20", "strain energy of the fixed cell, eV": 0.07}}}, "compared": {"Ir-rich": {"lowest of these sites": {"r²SCAN": "Ir site", "PBEsol": "Ir site", "RPBE": "Ir site", "optB86b-vdW": "Ir site"}, "each route's highest saddle over the guest on its lowest site, eV": {"as an interstitial": {"r²SCAN": 1.93, "PBEsol": 1.84, "RPBE": 1.89, "optB86b-vdW": 1.96}, "by Ir vacancies": {"r²SCAN": 4.94, "PBEsol": 4.9, "RPBE": 4.42, "optB86b-vdW": 4.47}, "by Si vacancies": {"PBEsol": 3.13, "RPBE": 2.76, "optB86b-vdW": 3.19}}, "lowest of these routes": {"r²SCAN": "as an interstitial", "PBEsol": "as an interstitial", "RPBE": "as an interstitial", "optB86b-vdW": "as an interstitial"}}, "Si-rich": {"lowest of these sites": {"r²SCAN": "Ir site", "PBEsol": "Ir site", "RPBE": "Ir site", "optB86b-vdW": "Ir site"}, "each route's highest saddle over the guest on its lowest site, eV": {"as an interstitial": {"r²SCAN": 3.39, "PBEsol": 3.3, "RPBE": 3.22, "optB86b-vdW": 3.26}, "by Ir vacancies": {"r²SCAN": 3.48, "PBEsol": 3.44, "RPBE": 3.1, "optB86b-vdW": 3.18}, "by Si vacancies": {"r²SCAN": 7.26, "PBEsol": 7.5, "RPBE": 6.74, "optB86b-vdW": 7.08}}, "lowest of these routes": {"r²SCAN": "as an interstitial", "PBEsol": "as an interstitial", "RPBE": "by Ir vacancies", "optB86b-vdW": "by Ir vacancies"}}}, "notes_on_the_results": {"doubts": ["The route by Ir vacancies has doubts, which its own record lists."]}, "run_times": ["r²SCAN relaxation of the perfect supercell, in our DFT code (96 atoms): 40 s on 16 vCPUs (AMD EPYC).", "r²SCAN single points at the full cutoff, on the fine mesh with a search for lower electronic states, and on the coarse mesh, in our DFT code, 8 runs (96 to 97 atoms): 31 to 41 s each on one H100.", "single points in PBEsol, RPBE, optB86b-vdW, in our DFT code, 4 runs (96 to 97 atoms): 12 to 39 s each on one H100.", "relaxations of a reference crystal or molecule in each functional, in our DFT code, 8 runs (1 to 8 atoms): 6 to 105 s each on 8 vCPUs (AMD EPYC).", "a search for single sites' forms with the learned potential PET-OMat-S 1.0, which only proposes structures, 2 runs (96 atoms): 66 to 71 s each on 4 vCPUs (AMD EPYC).", "r²SCAN relaxations of one site, in our DFT code, 2 runs (96 atoms): 43 to 48 s each on 8 vCPUs (AMD EPYC 9755).", "a search for forms and paths with the learned potential PET-OMat-S 1.0, which only proposes structures (97 atoms): 668 s on 8 vCPUs (AMD EPYC).", "a stretch of the search for the lowest path, which is many r²SCAN relaxations and elastic bands, in our DFT code (97 atoms): 101 s on one H100."]}